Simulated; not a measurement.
{"formula": "Y3Cu8Al3", "space_group": "Immm", "property": "plasma frequency and Fermi velocity", "method": {"name": "r²SCAN", "program": "The DFT code and BoltzTraP2 26.3.1", "known_error": "In our tests on 28 metals, its plasma frequencies missed the measured ones by 13% in the median and were mostly too high, most of all in the magnets Fe and FeSn, at 1.7 and 2.6 times the measured."}, "notes": ["BoltzTraP2 interpolated the bands from 2875 irreducible k-points. The sums over the Fermi surface are at 300 K, without spin–orbit coupling. The plasma frequency is Drude's, unscreened. All electrons are taken to have one mean free path λ, which isn't calculated. Correlations that make electrons heavier are left out."], "structure": {"cell": {"a": 4.166, "b": 8.743, "c": 12.513}, "sites": [["Y", "2a", 0, 0, 0], ["Y", "4i", 0, 0, 0.2946], ["Cu", "8l", 0, 0.2844, 0.1288], ["Cu", "8l", 0, 0.3548, 0.3316], ["Al", "2d", 0.5, 0, 0.5], ["Al", "4h", 0, 0.2091, 0.5]], "relaxed_in": "r²SCAN", "starting_structure": "a calculated one from the Alexandria database"}, "values": {"plasma_frequency_eV": 3.97, "rms_fermi_velocity_1e5_m_per_s": 4.46, "resistivity_times_mean_free_path_1e-16_ohm_m2": 15.1, "lowest_plasma_frequency_eV": 3.29, "highest_plasma_frequency_eV": 4.76, "resistivity_times_mean_free_path_along_best_axis_1e-16_ohm_m2": 10.9, "resistivity_times_mean_free_path_along_worst_axis_1e-16_ohm_m2": 21.3}, "ground_state": {"method": "r²SCAN", "program": "dft", "energy_above_hull_meV_per_atom": 61, "magnetic_order": "none"}, "notes_on_the_results": {"notes": ["The plasma frequency is 4.76 eV along a, 3.73 along c and 3.29 along b, with a root mean square of 3.97. On their own k-mesh, these sums have 0.49 states per eV and atom at the Fermi level.", "The resistivity times λ is 10.9 × 10⁻¹⁶ Ω m² along a, 16.5 along c and 21.3 along b, with a harmonic mean of 15.1."]}, "run_times": {"this_property": ["r²SCAN single point with band energies, 13 runs (14 atoms, 288 k-points): from 23 s (bands at 320 k-points) to 1.8 min (bands at 553 k-points) on 16 vCPUs (Intel Xeon), summing to 12 min.", "BoltzTraP2, band interpolation and Boltzmann transport, 5 runs (14 atoms, 7 bands): from 3 s (64 irreducible k-points) to 52 s (2,875 irreducible k-points) on 4 vCPUs (AMD EPYC), summing to 74 s.", "Together these used 3.3 vCPU-hours."]}}